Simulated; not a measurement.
{"formula": "CdSnF6", "space_group": "R-3", "property": "spin–orbit splittings at the band edges", "method": {"name": "r²SCAN with spin–orbit coupling", "program": "dft", "known_error": "In our tests on 11 semiconductors with no atom heavier than tellurium, r²SCAN's split-off energies were typically 5% under the measured ones (in Carrier and Wei, arXiv:cond-mat/0403409), while its gaps are usually too narrow, and its spin splittings have had only one test against measurement (Sakano et al., arXiv:1205.3005)."}, "notes": ["The bands, and so the gap, were made self-consistent with spin–orbit coupling, with no atom moved.", "The crystal has an inversion, which with time reversal keeps every level twofold, so no band's spins are split.", "The remaining notes are on the crystal's structure and ground state.", "The gap of a halide in r²SCAN is typically 25 to 35% too narrow, by our tests."], "structure": {"cell": {"a": 5.287, "c": 14.849}, "sites": [["Cd", "3a", 0, 0, 0], ["Sn", "3b", 0, 0, 0.5], ["F", "18f", 0.0158, 0.3109, 0.5775]], "relaxed_in": "r²SCAN", "starting_structure": "a calculated one from the Materials Project"}, "values": {"r²SCAN_gap_without_the_coupling_eV": 4.89, "r²SCAN_gap_with_the_coupling_eV": 4.88, "valence_top_at": "Γ", "conduction_bottom_at": "Γ", "valence_spin_splitting_meV": 0, "valence_spin_splitting_coefficient_α_eV_Å": 0, "conduction_spin_splitting_meV": 0, "conduction_spin_splitting_coefficient_α_eV_Å": 0}, "ground_state": {"method": "r²SCAN", "program": "dft", "energy_above_hull_meV_per_atom": 0, "magnetic_order": "none"}, "notes_on_the_results": {"notes": ["Without the coupling, neither edge is a threefold level that lies clear of the other bands, so no split-off energy is given."]}, "run_times": {"this_property": ["r²SCAN+SOC single point with band energies (8 atoms, 98 k-points, with a search for the band edges over many further k-points): 4 s on 16 vCPUs (AMD EPYC)."]}}